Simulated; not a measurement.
{"material": "amorphous SiO₂/largely crystalline HfO₂ with an oxide layer of 75% Ga and 25% La", "family": "dipole layers between amorphous silica and largely crystalline hafnia", "design": {"dopant": "Ga", "codopant": "La", "share": 25}, "added_cations_1e14_per_cm2": {"Ga": 5.44, "La": 1.81}, "method": "Learned potentials made this structure. NEP89 quenched the two films, and PET-MAD relaxed them, and then, with every mass set to 25 u, melted the middle of the stack at 5000 K, held it at 3200 K for 4.5 ps, cooled it to 1400 K in 9 ps and then to 100 K, and relaxed it. r²SCAN at 500 eV (PAW, Γ point, dipole correction) then relaxed it for up to 12 steps, towards 0.12 eV/Å. Atoms tagged 0 stayed where the potentials put them, and those tagged 2 moved as one body. The undoped stacks' and crystalline oxides' values were calculated beforehand in the DFT code, with the same PAW files. A threshold shift is the vacuum step of a blank, which is the same stack with a layer of HfO₂, less this stack's.", "check_against_measurements": "This method missed its check: for six elements, differences between mean shifts were 0.32 V off, where 0.25 was allowed and predicting no change gives 0.44. That supports a large change's direction, and not its size. The other quantities are unchecked. No measured shift was compared for Ga.", "limits": "There is no silicon channel, gate metal or fixed charge, and the layer was put at the interface by hand. The potentials have no explicit long-range electrostatics. PET-MAD's energies favour large dipoles more than r²SCAN's do, so it probably exaggerates differences between layers. The slab's free faces can set its gap. The melt's height is fixed by an assumed volume for each oxide, which the added thickness mostly repeats.", "note": "This is one small glass. Its step scatters from glass to glass by 0.6 to 1.2 V, depending on the layer, so only the mean of many is a prediction. A state's shares are as the DFT code divides it among the atoms, and another division would give other shares.", "zero_of_the_shifts": "The blank only adds HfO₂ to HfO₂, which should shift nothing, yet its vacuum step lies 0.26 ± 0.05 V from that of the stack with no layer, for an unknown cause. So the zero of these shifts is unsure by about that much, and those from the blank were mostly more negative than the measured ones. This layer's mean shift is negative from the blank and positive from the stack with no layer, so the calculation doesn't show which way it moves a threshold.", "threshold_shift_of_all_cells_V": {"mean": -0.151, "standard_error": 0.07, "cells": 128, "mean_from_the_stack_with_no_layer": 0.114}, "r2SCAN": {"vacuum_step_hafnia_less_silica_eV": -2.301, "slab_gap_eV": 3.797, "highest_filled_state_shares": {"O": 0.96, "Si": 0.01, "Hf": 0.02, "La": 0.0, "Ga": 0.01}, "lowest_empty_state_shares": {"O": 0.39, "Si": 0.0, "Hf": 0.6, "La": 0.0, "Ga": 0.01}, "threshold_shift_V": 0.674, "largest_force_left_eV_per_angstrom": 0.077, "dopants": {"Ga": {"effective_coordination_number": 4.22, "oxygen_bond_angstrom": 1.879, "share_of_its_oxygens_on_Si": 0.3, "share_of_its_oxygens_on_Hf": 0.74}, "La": {"effective_coordination_number": 5.28, "oxygen_bond_angstrom": 2.391, "share_of_its_oxygens_on_Si": 0.6, "share_of_its_oxygens_on_Hf": 0.5}}, "Si_O_Si_bridges": 40, "oxygens_on_one_Si": 16, "O_O_bonds": 0}, "structure_from_the_learned_potentials": {"cell_angstrom": [10.5, 10.5, 29.0], "elements": "O O O Si O Si Si Si O O O O O O Si O Si Si O O O O O O Si O Si O O Si Si Si O Si O O O Si Si O O O O O O O O Si O O O Si O Si O O O O O O Si O Si O Si O Si O Si O Si O O O O O O O Hf O O O O O O Hf Hf Hf O Hf O Hf O O Hf O O O O O O O O O O Hf O O Hf O O O O Hf O Hf Hf O O O O Hf O Hf O O Hf O O O Hf Hf O O Hf Hf Hf Hf O Hf Hf O O Hf La O O Ga O O Ga O Ga O O Ga Ga O La O O O Ga O", "tags": "10100011111111100111100011000101010111110011101110101110000000100111000011211211212212221111122212121121122211221111222221211221111121222221222111111111111111111111", "positions_angstrom": [[5.71, 7.746, 11.602], [4.009, 0.845, 5.853], [1.277, 1.447, 12.408], [4.506, 9.771, 5.968], [3.148, 3.468, 6.321], [2.521, 4.906, 6.917], [3.165, 4.968, 9.869], [9.194, 2.945, 9.365], [2.819, 7.328, 14.791], [0.511, 3.367, 15.335], [2.173, 9.63, 13.548], [8.473, 8.516, 12.699], [1.75, 5.518, 10.372], [10.233, 6.261, 11.794], [1.771, 8.049, 13.76], [4.399, 2.02, 8.213], [7.486, 9.611, 6.16], [4.528, 2.522, 9.748], [2.792, 1.55, 14.426], [4.883, 1.45, 10.899], [7.231, 0.065, 11.543], [7.993, 0.663, 6.018], [10.472, 0.589, 6.403], [8.596, 8.468, 5.745], [5.641, 0.057, 11.287], [6.938, 5.681, 10.598], [9.773, 7.464, 6.301], [3.448, 8.718, 5.257], [9.188, 4.302, 8.431], [1.586, 0.633, 13.756], [3.411, 1.947, 6.916], [6.346, 3.873, 14.045], [0.634, 7.739, 5.412], [10.298, 1.785, 11.805], [2.069, 1.305, 7.574], [2.869, 4.586, 15.968], [2.12, 7.322, 12.332], [8.565, 9.634, 11.541], [1.101, 6.763, 11.158], [8.086, 3.214, 10.487], [2.666, 6.396, 6.209], [0.243, 10.16, 8.798], [8.884, 8.885, 10.103], [3.216, 3.375, 10.198], [9.517, 2.762, 12.818], [9.349, 5.873, 6.228], [5.526, 9.78, 9.88], [7.289, 9.425, 16.035], [0.885, 7.998, 10.135], [8.902, 1.745, 8.297], [0.437, 0.548, 14.884], [9.834, 4.478, 6.942], [4.316, 5.832, 10.596], [6.812, 4.092, 10.864], [10.433, 2.452, 10.308], [1.863, 9.152, 7.097], [10.144, 7.732, 7.878], [6.03, 9.548, 5.387], [9.42, 3.087, 6.137], [0.948, 4.583, 7.091], [9.185, 1.55, 6.696], [3.348, 5.159, 8.274], [5.678, 6.715, 10.386], [7.209, 9.273, 7.722], [2.166, 7.961, 5.983], [5.721, 3.598, 9.787], [10.24, 8.675, 9.223], [6.49, 3.778, 12.44], [1.078, 0.036, 7.458], [4.611, 9.432, 7.566], [5.838, 8.989, 8.52], [5.655, 7.423, 8.909], [3.048, 2.913, 18.306], [4.472, 9.736, 18.762], [1.703, 4.334, 23.691], [5.532, 2.589, 14.663], [8.058, 0.654, 19.498], [4.142, 0.825, 23.741], [2.199, 2.762, 16.145], [0.542, 7.854, 20.052], [1.738, 2.588, 21.734], [8.728, 1.74, 16.898], [1.702, 0.834, 23.687], [6.955, 7.829, 23.692], [2.765, 0.772, 19.67], [5.58, 4.328, 22.218], [0.331, 4.331, 22.215], [8.248, 6.077, 23.315], [0.947, 1.793, 17.578], [1.477, 2.37, 19.482], [8.404, 4.049, 19.65], [4.734, 6.178, 19.134], [4.467, 7.049, 17.199], [4.145, 4.327, 23.741], [5.579, 0.826, 22.218], [9.392, 0.83, 23.743], [7.733, 3.544, 15.019], [1.74, 9.579, 21.733], [6.965, 8.088, 15.174], [9.395, 4.329, 23.741], [0.146, 9.628, 18.3], [3.168, 7.509, 19.846], [9.711, 2.582, 21.925], [6.202, 2.369, 17.832], [0.766, 4.263, 20.031], [8.246, 9.577, 23.317], [9.716, 9.582, 21.927], [4.463, 2.577, 21.928], [7.229, 2.487, 19.604], [3.038, 5.354, 18.522], [6.99, 6.08, 21.732], [9.714, 6.08, 21.922], [8.441, 8.555, 19.521], [7.687, 5.852, 19.652], [4.565, 9.345, 15.316], [10.14, 0.474, 16.664], [8.245, 2.579, 23.318], [4.464, 9.576, 21.925], [6.991, 9.574, 21.734], [6.954, 4.331, 23.688], [1.704, 7.828, 23.685], [4.693, 0.678, 14.591], [1.74, 6.076, 21.729], [2.62, 6.412, 16.604], [5.914, 7.666, 20.056], [4.465, 6.077, 21.925], [0.328, 0.833, 22.218], [6.454, 5.754, 18.124], [0.211, 0.907, 20.177], [5.705, 4.507, 20.113], [2.321, 9.278, 19.339], [4.343, 1.413, 18.453], [9.396, 7.827, 23.738], [5.688, 0.986, 20.084], [0.331, 7.828, 22.213], [5.583, 7.826, 22.218], [2.995, 6.076, 23.314], [2.994, 2.578, 23.316], [4.144, 7.826, 23.742], [1.572, 6.076, 19.613], [2.996, 9.576, 23.316], [6.988, 2.577, 21.735], [6.951, 0.828, 23.688], [6.55, 9.557, 19.488], [7.634, 6.042, 16.099], [4.993, 10.242, 12.776], [5.906, 5.359, 14.489], [9.508, 10.063, 19.816], [0.931, 6.664, 17.727], [9.058, 5.612, 14.268], [9.638, 3.829, 14.253], [9.7, 0.271, 11.747], [9.494, 7.092, 13.217], [8.901, 6.41, 18.13], [3.972, 1.151, 16.558], [9.986, 7.849, 18.316], [4.338, 8.93, 17.067], [0.292, 7.841, 14.291], [5.112, 7.627, 13.693], [6.747, 0.373, 15.393], [2.484, 8.834, 17.411], [8.859, 9.396, 16.39], [7.114, 2.087, 16.156], [6.488, 9.28, 17.463]]}, "structure_after_r2SCAN": {"cell_angstrom": [10.5, 10.5, 29.0], "elements": "O O O Si O Si Si Si O O O O O O Si O Si Si O O O O O O Si O Si O O Si Si Si O Si O O O Si Si O O O O O O O O Si O O O Si O Si O O O O O O Si O Si O Si O Si O Si O Si O O O O O O O Hf O O O O O O Hf Hf Hf O Hf O Hf O O Hf O O O O O O O O O O Hf O O Hf O O O O Hf O Hf Hf O O O O Hf O Hf O O Hf O O O Hf Hf O O Hf Hf Hf Hf O Hf Hf O O Hf La O O Ga O O Ga O Ga O O Ga Ga O La O O O Ga O", "tags": "10100011111111100111100011000101010111110011101110101110000000100111000011211211212212221111122212121121122211221111222221211221111121222221222111111111111111111111", "positions_angstrom": [[5.922, 7.721, 11.564], [4.009, 0.845, 5.853], [1.48, 1.541, 12.216], [4.506, 9.771, 5.968], [3.148, 3.468, 6.321], [2.521, 4.906, 6.917], [3.241, 4.992, 9.878], [9.24, 2.944, 9.336], [3.007, 7.507, 14.675], [0.738, 3.582, 15.172], [2.442, 9.815, 13.441], [8.582, 8.715, 12.74], [1.852, 5.545, 10.438], [10.346, 6.434, 11.78], [1.972, 8.254, 13.647], [4.399, 2.02, 8.213], [7.486, 9.611, 6.16], [4.592, 2.556, 9.716], [3.051, 1.769, 14.215], [4.986, 1.506, 10.873], [7.367, 0.183, 11.401], [7.993, 0.663, 6.018], [10.472, 0.589, 6.403], [8.596, 8.468, 5.745], [5.771, 0.13, 11.216], [7.057, 5.669, 10.467], [9.773, 7.464, 6.301], [3.448, 8.718, 5.257], [9.188, 4.302, 8.431], [1.848, 0.822, 13.595], [3.411, 1.947, 6.916], [6.519, 3.992, 13.941], [0.634, 7.739, 5.412], [10.472, 1.876, 11.694], [2.069, 1.305, 7.574], [3.082, 4.77, 15.828], [2.261, 7.485, 12.239], [8.69, 9.75, 11.506], [1.228, 6.856, 11.12], [8.156, 3.164, 10.492], [2.666, 6.396, 6.209], [0.243, 10.16, 8.798], [8.986, 8.873, 10.146], [3.309, 3.409, 10.225], [9.758, 2.893, 12.714], [9.349, 5.873, 6.228], [5.555, 9.786, 9.877], [7.52, 9.558, 15.92], [1.025, 8.02, 10.026], [8.902, 1.745, 8.297], [0.721, 0.78, 14.75], [9.834, 4.478, 6.942], [4.428, 5.821, 10.596], [6.894, 4.094, 10.764], [10.554, 2.517, 10.19], [1.863, 9.152, 7.097], [10.144, 7.732, 7.878], [6.03, 9.548, 5.387], [9.42, 3.087, 6.137], [0.948, 4.583, 7.091], [9.185, 1.55, 6.696], [3.348, 5.159, 8.274], [5.784, 6.697, 10.354], [7.209, 9.273, 7.722], [2.166, 7.961, 5.983], [5.812, 3.603, 9.679], [10.296, 8.666, 9.209], [6.536, 3.839, 12.346], [1.078, 0.036, 7.458], [4.611, 9.432, 7.566], [5.838, 8.989, 8.52], [5.655, 7.423, 8.909], [3.232, 3.121, 18.123], [4.664, 9.952, 18.629], [1.884, 4.571, 23.529], [5.751, 2.713, 14.647], [8.217, 0.915, 19.356], [4.323, 1.062, 23.579], [2.404, 2.946, 15.959], [0.709, 8.084, 19.896], [1.919, 2.824, 21.572], [8.916, 1.913, 16.703], [1.883, 1.071, 23.526], [7.135, 8.065, 23.53], [2.927, 0.998, 19.492], [5.76, 4.565, 22.056], [0.512, 4.567, 22.054], [8.428, 6.314, 23.154], [1.115, 2.019, 17.407], [1.656, 2.602, 19.29], [8.543, 4.315, 19.503], [4.898, 6.39, 19.001], [4.629, 7.245, 17.083], [4.325, 4.564, 23.58], [5.76, 1.063, 22.057], [9.573, 1.066, 23.582], [7.951, 3.694, 14.822], [1.921, 9.815, 21.572], [7.19, 8.177, 15.14], [9.576, 4.566, 23.579], [0.351, 9.882, 18.163], [3.335, 7.724, 19.698], [9.892, 2.818, 21.764], [6.38, 2.563, 17.651], [0.938, 4.49, 19.877], [8.427, 9.813, 23.155], [9.897, 9.819, 21.766], [4.644, 2.813, 21.766], [7.372, 2.754, 19.439], [3.206, 5.547, 18.411], [7.17, 6.316, 21.57], [9.895, 6.316, 21.76], [8.628, 8.81, 19.35], [7.876, 6.149, 19.506], [4.783, 9.493, 15.225], [10.35, 0.676, 16.49], [8.426, 2.816, 23.156], [4.645, 9.812, 21.764], [7.171, 9.81, 21.573], [7.135, 4.568, 23.526], [1.885, 8.064, 23.523], [4.899, 0.794, 14.469], [1.921, 6.312, 21.567], [2.804, 6.584, 16.467], [6.104, 7.889, 19.908], [4.645, 6.313, 21.763], [0.509, 1.069, 22.056], [6.643, 6.003, 18.004], [0.376, 1.167, 20.02], [5.853, 4.698, 19.961], [2.487, 9.502, 19.194], [4.518, 1.62, 18.278], [9.577, 8.064, 23.576], [5.848, 1.238, 19.929], [0.512, 8.065, 22.051], [5.763, 8.063, 22.056], [3.176, 6.313, 23.152], [3.175, 2.815, 23.155], [4.325, 8.063, 23.58], [1.729, 6.304, 19.448], [3.176, 9.812, 23.154], [7.169, 2.814, 21.573], [7.132, 1.064, 23.526], [6.733, 9.797, 19.342], [7.852, 6.111, 16.0], [5.192, 10.288, 12.716], [6.086, 5.475, 14.394], [9.677, 10.333, 19.63], [1.114, 6.894, 17.561], [9.336, 5.808, 14.236], [9.855, 4.017, 14.092], [9.837, 0.378, 11.696], [9.67, 7.324, 13.192], [9.118, 6.634, 18.01], [4.12, 1.279, 16.408], [10.164, 8.114, 18.116], [4.501, 9.121, 16.959], [0.492, 8.126, 14.2], [5.32, 7.738, 13.638], [6.98, 0.478, 15.219], [2.652, 9.059, 17.282], [9.099, 9.549, 16.279], [7.289, 2.226, 15.97], [6.71, 9.513, 17.345]]}, "run_times": ["melt and quench of 2 cells with the learned potential PET-MAD, 64 runs (164 atoms): 2,254 to 5,695 s each on 4 vCPUs (AMD EPYC, Intel Xeon).", "r²SCAN relaxation, 128 runs (164 atoms): 129 to 1,368 s each on 16 vCPUs (AMD EPYC, Intel Xeon).", "HSE06 single point, 4 runs (164 atoms): 398 to 776 s each on 16 vCPUs (AMD EPYC)."]}